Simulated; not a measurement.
{"formula": "Mg3Rh3In2", "space_group": "Pmmm", "property": "optical response and colour of a metal", "method": {"name": "r²SCAN", "program": "dft", "known_error": "In our tests on 21 metals, its reflectance near 633 nm missed the measured one by 4 percentage points in the median, but by 19 to 28 in copper, TiN and AuAl₂, and in an earlier test by 38 in VN."}, "notes": ["The spectrum is that of independent particles, without local fields or spin–orbit coupling. The free electrons' damping isn't calculated, but taken as 0.1 eV. The transitions between bands are smeared by 0.1 eV, and their lifetimes, which would smooth peaks and dips, are left out.", "A reflectance is a flat surface's at normal incidence, and the colour is that of its mirror reflection in daylight. They and ε are means over polarisations. The film is free-standing and has that mean ε, and the sunlight is AM1.5G. The sphere is far smaller than the wavelength, and a value for a range is a mean over photon energy. The dip is the lowest clear local minimum from 390 to 750 nm, and its place is only rough.", "The lowest plasmon is taken as the first energy at which ε₁ rises through zero with an ε₂ under 2, or under 5 if that zero is sharp. The strongest peak of energy loss can lie far higher. Over 8 eV ε₁ often grazes zero, so the plasmon can be many eV wide, and another zero could have counted. Its energy hasn't been tested against measurement."], "values": {"unscreened_plasma_energy_of_free_electrons_eV": 4.58, "least_unscreened_plasma_energy_over_polarisations_eV": 3.83, "polarisation_of_plasmon_and_onset": "along c", "lowest_plasmon_eV": 13.64, "interband_onset_eV": null, "reflectance_percent": {"450 nm": 41, "550 nm": 51, "633 nm": 58, "650 nm": 58}, "permittivity_at_633_nm": {"ε1": -5.8, "ε2": 14}, "dip_in_reflectance": {"wavelength_nm": 400, "reflectance_percent": 38}, "interband_ε2": {"0.5 eV": 71, "0.75 eV": 45, "1 eV": 28, "1.25 eV": 22, "1.5 eV": 18, "2 eV": 13, "3 eV": 8.9, "5 eV": 7.5}, "plasmonic_quality_−ε1/ε2_at_633_nm": 0.41, "colour_CIELAB": {"L*": 77, "a*": 3, "b*": 10, "C*": 11}, "sunlight_absorbed_by_an_opaque_piece_percent": 40, "daylight_through_a_10_nm_film_percent": 37, "width_of_hyperbolic_range_eV": 0.0, "absorption_of_a_small_sphere_in_water_um2_per_um3": {"400 to 700 nm": 23, "700 to 1350 nm": 6.3}, "mean_interband_ε2_from_800_to_2500_nm": 34}, "structure": {"cell": {"a": 4.31, "b": 4.364, "c": 7.107}, "sites": [["Mg", "1a", 0, 0, 0], ["Mg", "2s", 0.5, 0, 0.2783], ["Rh", "1c", 0, 0, 0.5], ["Rh", "1f", 0.5, 0.5, 0], ["Rh", "1h", 0.5, 0.5, 0.5], ["In", "2r", 0, 0.5, 0.2654]], "relaxed_in": "r²SCAN", "starting_structure": "a calculated one from the Alexandria database"}, "ground_state": {"method": "r²SCAN", "program": "dft", "energy_above_hull_meV_per_atom": 52, "magnetic_order": "none"}, "notes_on_the_results": {"notes": ["The free electrons' plasma energy is 4.58 eV (3.8 along a, 4.9 along b and 4.9 along c). The plasmon is given for light polarised along c, where the crystal conducts best. That polarisation's ε₁ first rises through zero at 3.05 eV, but with an ε₂ of 9.8 that is too damped to count as a plasmon. The lowest zero that is sharp, or has little loss, is the plasmon at 13.64 eV.", "For light polarised along c, the ε₂ of the transitions between bands is already over 1 at 0.3 eV, the lowest energy that is looked at, so no onset is given. A clear window, in which it stays under 1 just above the plasmon, is looked for only where the plasmon lies under 5 eV.", "At 633 nm, depending on the polarisation, it reflects 61% along a, 59% along b and 54% along c, a contrast of 8 points by the unrounded values.", "The absorption of a small sphere of it in water has no strong, clear peak between 0.5 and 5 eV, but rises to 67 μm² per μm³ by 5 eV. The sphere's plasmon needs ε₁ near −3.5 and a small ε₂.", "From 3.97 eV to 4.83 eV, ε₁ is negative for one polarisation and positive for another, and that is the widest of several such stretches. But to count as hyperbolic it has to be larger in size than ε₂ in both, and no such range is 0.05 eV wide. Within that stretch it comes nearest at 4.28 eV, where ε is −1.8 + 9.8i along a, 1.3 + 7.4i along b and −2.8 + 9.8i along c."]}, "run_times": {"this_property": ["r²SCAN single point with independent-particle optics (8 atoms, 420 k-points, 105-point k-mesh for the optics, 111 bands, k·p interpolation between the k-points): 90 s on 4 vCPUs (Intel Xeon)."]}}